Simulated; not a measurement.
{"title": "an adsorbed NbOF₂ taking F from the terrace, and leaving as NbOF₃, on Nb(110) with 9 F on the cell's terrace", "sort": "a metal adatom's uptake of a ligand, and its desorption", "process": "chemical etching, by neutral molecules or atoms in a vacuum, with no ions, light or solvent", "equation": "*NbOF₂ + *F → NbOF₃(g)", "notation": "A star marks an atom or group that is bound to the metal, and (g) one molecule in the gas. The adatom is written with every ligand that touches it, whether or not that also touches the terrace.", "surface": "Nb(110), with one Nb adatom as *NbOF₂, and 9 further F on the terrace in each cell (7.3 per nm²). A learned potential relaxed 240 arrangements, and DFT 3 of the lowest that have just those ligands on the adatom, a further F near it and a whole terrace. The lowest that kept those ligands and the terrace in DFT began the search for paths. But the energies count from a form that r²SCAN+rVV10 puts about 0.58 eV lower. It came from a later check, which compared the minima that DFT had already met with any new ones that a learned potential proposed and DFT relaxed, with the further F at any distance. Another may be lower still.", "series": [{"series": "A metal's adatom takes a ligand from the terrace and desorbs (the element that it takes: F; the atoms of that element that it already has: 2; its other ligands, which are O atoms: 1; the atoms of that element on the cell's terrace: 9)", "what_changes": "the metal and its face", "here": "Nb on Nb(110)"}, {"series": "A metal's adatom takes a ligand from the terrace and desorbs (the metal and its face: Nb on Nb(110); the element that it takes: F; its other ligands, which are O atoms: 1; the atoms of that element on the cell's terrace: 9)", "what_changes": "the atoms of that element that it already has", "here": 2}, {"series": "A metal's adatom takes a ligand from the terrace and desorbs (the metal and its face: Nb on Nb(110); the element that it takes: F; the atoms of that element that it already has: 2; the atoms of that element on the cell's terrace: 9)", "what_changes": "its other ligands, which are O atoms", "here": 1}, {"series": "A metal's adatom takes a ligand from the terrace and desorbs (the metal and its face: Nb on Nb(110); the element that it takes: F; the atoms of that element that it already has: 2; its other ligands, which are O atoms: 1)", "what_changes": "the atoms of that element on the cell's terrace", "here": 9}], "method": {"slab": "The slab was cut from the bulk crystal, with 4 atomic layers. The lowest 2 are held at the bulk's places. For this record DFT relaxed all but the 32 held atoms of the slab's 77 (Nb₆₅OF₁₁), in a periodic cell of 11.41 by 11.41 Å at 109° (1.23 nm²) that is 22.5 Å high.", "dft": "Plane-wave PAW DFT, with a cutoff of 570 eV (around which the plane waves fade out), a 3×3 mesh of k-points centred on Γ, Gaussian smearing of 0.2 eV and a dipole correction. Each gas is one molecule in a box, at the same cutoff. Structures were converged on r²SCAN+rVV10's own forces, to 0.03 eV/Å unless a doubt says otherwise, by our optimiser, in which a learned potential only chooses the next point. Each energy is then a single point with a search for lower electronic states, magnetic ones included. The values in rev-vdW-DF2 and RPBE are such single points on r²SCAN+rVV10's structures, and not those methods' own minima or saddles. RPBE has no dispersion term, so can put a state that dispersion binds, as it does a large adsorbed molecule, far too high. The values on a finer k-mesh are single points on the same structures.", "search": "Paths were searched with the potential PET-MAD (PET-MAD-S 1.6, learned from r²SCAN without spin), with D3(BJ) added. From 8 choices of reacting atoms it relaxed 398 poses with the bonds half made, tried to climb from 15 of them to saddles, and drove the bonds from 40 other starts, and found 55 paths, repeats included. The choices were of these sorts: with F pulled along the terrace; with F pulled off the terrace. 8 of the lowest paths were then tried in DFT. Each saddle has a negative curvature in DFT, and was followed down on both sides. A lower path, or another reaction altogether, may exist. Beside those counts, a second search from 52 new starts, with another learned potential, offered DFT two further paths. The path from those searches leaves out a move of over 1 Å on the terrace. So a learned potential tried 267 hops, turns and uptakes, in search of a whole route, with any minima that the terrace's symmetry or an exchange of like atoms relates taken as one. DFT sized 1 route, by a few steps of relaxation at new minima, and across the proposed modes of new saddles. The record gives the best that DFT then followed, with each saddle converged and followed down on both sides. Not every saddle's vibrations were calculated, and at those without, only a few directions were tested for a second negative curvature.", "zero_point_terms": "They are harmonic, from the vibrations of 8 atoms at and around the reacting bonds, with all the others held.", "warnings": "The optimiser's points go through the program's interface for dynamics, which can warn of a trajectory's energy whenever the search jumps to an unrelated structure. A real change of electronic state at a given structure shows against its single point, and is then listed as a doubt."}, "known_errors": ["This sort of step hasn't been checked against measurements. In a related check of 14 measured bonds of H, O, Cl and I atoms to metals, r²SCAN+rVV10 overbound by a mean 12% (28% in the four with a halogen), where RPBE erred by 5%.", "In 25 such steps whose site and path were searched again, from other seeds and harder, the barrier moved by a mean 0.09 eV (16%). It fell by 0.1 to 0.2 eV in four, and rose by 0.1 to 0.5 eV in six. ", "Energies are electronic ones, extrapolated to no smearing, with no zero-point, thermal or entropy terms and no spin–orbit coupling. They hold for this slab and coverage, and the slab's size wasn't varied for this case.", "The adatom stands for one that a step edge, an ion or earlier etching has supplied, and the cost of making it isn't included. Real metals often etch through a thicker reacted layer, or as dimers and trimers, which weren't calculated."], "reacting_bonds": {"mechanism_searched": "The adatom binds one more F, which may also stay bound to the terrace. The path ends at the adsorbed NbOF₃, if that has a minimum, and the desorption is then given only as an energy.", "bonds_to_form": ["Nb65–F69"], "bonds_free_to_break_or_stay": ["Nb49–F69", "Nb52–F69", "Nb64–F69"]}, "outcome": "Three saddles were found on the path. The step's largest rise is from the surface before the step to the products apart. At the path's end the new ligand is on 2 terrace atoms.", "values": [{"quantity": "barrier", "definition": "The energy of saddle 3 less that of the surface before the step. It's the path's largest rise from a minimum to a later saddle.", "eV": {"r²SCAN+rVV10": 0.58, "rev-vdW-DF2": 0.5, "RPBE": 0.51, "r²SCAN+rVV10 on a finer k-mesh": 0.57}, "agreement": "The slab's 2 methods with dispersion span 0.08 eV, or 14% of r²SCAN+rVV10's value.", "zero_point_term_to_add_eV": {"r²SCAN+rVV10": -0.01}}, {"quantity": "reverse barrier", "definition": "The energy of saddle 3 less that of the path's end. It's the largest such rise on the way back from the path's end, from a minimum that has the new bond, and before any clearly lower one that lacks it.", "eV": {"r²SCAN+rVV10": 0.12, "rev-vdW-DF2": 0.1, "RPBE": 0.05, "r²SCAN+rVV10 on a finer k-mesh": 0.11}, "agreement": "The slab's 2 methods with dispersion span 0.02 eV, or 17% of r²SCAN+rVV10's value.", "zero_point_term_to_add_eV": {"r²SCAN+rVV10": -0.01}}, {"quantity": "largest rise", "definition": "Each method's own largest rise from one state to a later one, between the reactants and the products, among the states that it calculated. In r²SCAN+rVV10 it's from the surface before the step to the products apart.", "eV": {"r²SCAN+rVV10": 3.67, "rev-vdW-DF2": 2.96, "RPBE": 1.39, "r²SCAN+rVV10 on a finer k-mesh": 3.63}, "agreement": "The slab's 2 methods with dispersion span 0.71 eV, or 19% of r²SCAN+rVV10's value.", "zero_point_term_to_add_eV": {"r²SCAN+rVV10": 0.0}}, {"quantity": "reaction energy", "definition": "The energy of the products apart less that of the surface before the step. It's negative where the step releases energy. The surface after is the lowest of 4 relaxed forms.", "eV": {"r²SCAN+rVV10": 3.67, "rev-vdW-DF2": 2.96, "RPBE": 1.39, "r²SCAN+rVV10 on a finer k-mesh": 3.63}, "agreement": "The slab's 2 methods with dispersion agree on the sign, and span 0.71 eV, or 19% of r²SCAN+rVV10's value. RPBE, without dispersion, has the same sign as r²SCAN+rVV10.", "zero_point_term_to_add_eV": {"r²SCAN+rVV10": 0.0}}, {"quantity": "reaction energy before anything leaves", "definition": "The energy of the path's end less that of the surface before the step. The path's end may not be the adsorbed product's lowest form.", "eV": {"r²SCAN+rVV10": 0.46, "rev-vdW-DF2": 0.4, "RPBE": 0.46, "r²SCAN+rVV10 on a finer k-mesh": 0.46}, "agreement": "The slab's 2 methods with dispersion agree on the sign, and span 0.06 eV, or 13% of r²SCAN+rVV10's value. RPBE, without dispersion, has the same sign as r²SCAN+rVV10.", "zero_point_term_to_add_eV": {"r²SCAN+rVV10": 0.0}}, {"quantity": "desorption energy of what leaves", "definition": "The energy of the products apart less that of the path's end. It includes the surface's relaxation afterwards, and no barrier to it was searched for. The path's end may not be the adsorbed product's lowest form.", "eV": {"r²SCAN+rVV10": 3.21, "rev-vdW-DF2": 2.56, "RPBE": 0.93, "r²SCAN+rVV10 on a finer k-mesh": 3.17}, "agreement": "The slab's 2 methods with dispersion agree on the sign, and span 0.65 eV, or 20% of r²SCAN+rVV10's value. RPBE, without dispersion, has the same sign as r²SCAN+rVV10.", "zero_point_term_to_add_eV": {"r²SCAN+rVV10": 0.0}}, {"quantity": "reaction energy to the lowest adsorbed product found", "definition": "The energy of the lowest adsorbed product found, less that of the surface before the step. It came from a later check, which compared the minima that DFT had already met with any new ones that a learned potential proposed and DFT relaxed. No path to it is given. In it the adatom is on 3 terrace atoms, and has F at 1.90 Å (clear of the terrace), O at 2.06 Å (on 3 terrace atoms), F at 2.11 Å (on 2 terrace atoms) and F at 2.11 Å (on 2 terrace atoms).", "eV": {"r²SCAN+rVV10": 0.09, "rev-vdW-DF2": 0.04, "RPBE": 0.03, "r²SCAN+rVV10 on a finer k-mesh": 0.07}, "agreement": "The slab's 2 methods with dispersion agree on the sign, and span 0.05 eV."}, {"quantity": "desorption energy from the lowest adsorbed product found", "definition": "The energy of the products apart less that of this adsorbed product. No barrier to it was searched for.", "eV": {"r²SCAN+rVV10": 3.58, "rev-vdW-DF2": 2.92, "RPBE": 1.35, "r²SCAN+rVV10 on a finer k-mesh": 3.56}, "agreement": "The slab's 2 methods with dispersion agree on the sign, and span 0.66 eV, or 18% of r²SCAN+rVV10's value. RPBE, without dispersion, has the same sign as r²SCAN+rVV10."}], "rate_constants": {"about": "log₁₀ of rates in s⁻¹ over one saddle at one site, by harmonic transition-state theory. Each takes its method's energies, and r²SCAN+rVV10's quantum vibrations of the atoms that the zero-point terms cover, with those under 50 cm⁻¹ raised to that. The spread is that of the methods with dispersion. It isn't the whole error, since tunnelling, other paths, anharmonic motion and the other atoms' entropy are left out. None is given where a barrier is too low for the theory, or from a molecule that the method binds by under 3kT. They haven't been checked against measurements, and aren't rates of growth or etching.", "tables": [{"of": "From the surface before the step over saddle 3. The products lie above this saddle, so the whole step can be far slower.", "rates": [{"celsius": 25, "log10_per_second": {"r²SCAN+rVV10": 3.0, "rev-vdW-DF2": 4.3, "RPBE": 4.1}, "spread_in_decades": 1.3}, {"celsius": 250, "log10_per_second": {"r²SCAN+rVV10": 7.2, "rev-vdW-DF2": 7.9, "RPBE": 7.8}, "spread_in_decades": 0.7}, {"celsius": 600, "log10_per_second": {"r²SCAN+rVV10": 9.4, "rev-vdW-DF2": 9.8, "RPBE": 9.8}, "spread_in_decades": 0.4}]}, {"of": "Backwards from the path's end over saddle 3.", "rates": [{"celsius": 25, "log10_per_second": {"r²SCAN+rVV10": 10.9, "rev-vdW-DF2": 11.2, "RPBE": null}, "spread_in_decades": 0.3}, {"celsius": 250, "log10_per_second": {"r²SCAN+rVV10": 11.7, "rev-vdW-DF2": 11.9, "RPBE": null}, "spread_in_decades": 0.2}, {"celsius": 600, "log10_per_second": {"r²SCAN+rVV10": 12.2, "rev-vdW-DF2": 12.3, "RPBE": null}, "spread_in_decades": 0.1}]}]}, "notes": ["In the surface after the step the other adsorbed F atoms are in the lowest arrangement that was relaxed for this record, so the energies to the gas include their rearranging."], "states": {"about": "All of these are r²SCAN+rVV10's, unless a key names another method. An atom's number is its place in the cell, and a bonded neighbour is any atom within about 1.3 times the sum of the covalent radii, which at a saddle can be a mere contact. Energies count from the surface before the step, with any arriving gas far away. An imaginary wavenumber is from DFT's curvature along a direction that the optimiser's model gave, so its size is a lower limit. Where a molecule has no bound empty level, its LUMO is a state of its box. A d band's centre is taken from 10 eV below the Fermi level to 5 eV above. The dipole is the whole cell's, and is positive where its positive end is on top.", "in_order": [{"state": "the surface before the step", "is": "a minimum", "energy_eV": 0.0, "lengths_Å": {"Nb65–F69": 5.24, "Nb49–F69": 4.01, "Nb52–F69": 4.52, "Nb64–F69": 2.21}, "bonded_neighbours_Å": {"Nb49": "F72 2.24, 10 Nb at 2.77 to 3.41", "Nb52": "11 Nb at 2.56 to 3.40", "Nb64": "F71 2.21, F69 2.21, 10 Nb at 2.73 to 3.41", "Nb65": "F67 1.89, F68 2.11, O66 2.01, Nb52 2.56, Nb51 2.92, Nb56 3.00", "F69": "Nb64 2.21, Nb60 2.24, Nb61 2.25"}, "bader_charges_e": {"Nb49": 0.15, "Nb52": -0.11, "Nb64": 0.45, "Nb65": 1.44, "F69": -0.77}, "work_function_eV": 4.69, "d_band_centres_from_the_fermi_level_eV": {"Nb49": 0.7, "Nb52": 0.69, "Nb64": 0.73, "Nb65": 0.35}, "dipole_e_Å": 0.02}, {"state": "the path's start", "is": "a minimum", "energy_eV": 0.0, "lengths_Å": {"Nb65–F69": 5.24, "Nb49–F69": 4.01, "Nb52–F69": 4.52, "Nb64–F69": 2.21}}, {"state": "saddle 1", "is": "a saddle", "energy_eV": 0.37, "lengths_Å": {"Nb65–F69": 4.27, "Nb49–F69": 2.89, "Nb52–F69": 3.71, "Nb64–F69": 2.14}, "angles_deg": {"Nb49–F69–Nb65": 68, "Nb52–F69–Nb65": 36, "Nb64–F69–Nb65": 71}, "imaginary_wavenumber_per_cm": 89, "bonded_neighbours_Å": {"Nb49": "F72 2.23, 10 Nb at 2.78 to 3.40", "Nb52": "11 Nb at 2.55 to 3.42", "Nb64": "F69 2.14, F71 2.23, 10 Nb at 2.75 to 3.44", "Nb65": "F67 1.89, F68 2.11, O66 2.02, Nb52 2.55, Nb51 2.93, Nb56 2.99", "F69": "Nb64 2.14, Nb61 2.15"}, "bader_charges_e": {"Nb49": 0.24, "Nb52": -0.08, "Nb64": 0.51, "Nb65": 1.43, "F69": -0.77}, "work_function_eV": 4.71, "dipole_e_Å": 0.01, "other_bonds_since_the_reactants": "Nb60–F69 parted"}, {"state": "intermediate 1", "is": "a minimum", "energy_eV": 0.28, "lengths_Å": {"Nb65–F69": 4.0, "Nb49–F69": 2.28, "Nb52–F69": 3.42, "Nb64–F69": 2.28}, "other_bonds_since_the_reactants": "Nb60–F69 parted"}, {"state": "saddle 2", "is": "a saddle", "energy_eV": 0.53, "lengths_Å": {"Nb65–F69": 3.44, "Nb49–F69": 2.2, "Nb52–F69": 2.6, "Nb64–F69": 2.21}, "angles_deg": {"Nb49–F69–Nb65": 100, "Nb52–F69–Nb65": 48, "Nb64–F69–Nb65": 102}, "imaginary_wavenumber_per_cm": 109, "bonded_neighbours_Å": {"Nb49": "F69 2.20, F72 2.27, 10 Nb at 2.78 to 3.47", "Nb52": "11 Nb at 2.57 to 3.40, F69 2.60", "Nb64": "F69 2.21, F71 2.25, 10 Nb at 2.74 to 3.47", "Nb65": "F67 1.89, F68 2.08, O66 1.97, Nb52 2.57, Nb56 2.92, Nb51 2.94", "F69": "Nb49 2.20, Nb64 2.21, Nb52 2.60"}, "bader_charges_e": {"Nb49": 0.38, "Nb52": 0.14, "Nb64": 0.4, "Nb65": 1.47, "F69": -0.79}, "work_function_eV": 4.64, "dipole_e_Å": 0.05, "other_bonds_since_the_reactants": "Nb60–F69 and Nb61–F69 parted"}, {"state": "intermediate 2", "is": "a minimum", "energy_eV": 0.5, "lengths_Å": {"Nb65–F69": 3.15, "Nb49–F69": 2.23, "Nb52–F69": 2.32, "Nb64–F69": 2.24}, "other_bonds_since_the_reactants": "Nb60–F69 and Nb61–F69 parted"}, {"state": "saddle 3", "is": "a saddle", "energy_eV": 0.58, "lengths_Å": {"Nb65–F69": 2.66, "Nb49–F69": 2.2, "Nb52–F69": 2.26, "Nb64–F69": 2.66}, "angles_deg": {"Nb49–F69–Nb65": 128, "Nb52–F69–Nb65": 62, "Nb64–F69–Nb65": 109}, "imaginary_wavenumber_per_cm": 110, "bonded_neighbours_Å": {"Nb49": "F69 2.20, F72 2.26, 10 Nb at 2.78 to 3.40", "Nb52": "F69 2.26, 11 Nb at 2.57 to 3.47", "Nb64": "F71 2.23, F69 2.66, 10 Nb at 2.77 to 3.41", "Nb65": "F67 1.89, F68 2.10, F69 2.66, O66 1.96, Nb52 2.57, Nb51 2.89, Nb56 2.97", "F69": "Nb49 2.20, Nb52 2.26, Nb64 2.66, Nb65 2.66"}, "bader_charges_e": {"Nb49": 0.4, "Nb52": 0.23, "Nb64": 0.28, "Nb65": 1.56, "F69": -0.79}, "work_function_eV": 4.6, "dipole_e_Å": 0.08, "other_bonds_since_the_reactants": "Nb60–F69 and Nb61–F69 parted"}, {"state": "the path's end", "is": "a minimum", "energy_eV": 0.46, "lengths_Å": {"Nb65–F69": 2.2, "Nb49–F69": 2.3, "Nb52–F69": 2.29, "Nb64–F69": 3.32}, "bonded_neighbours_Å": {"Nb49": "F72 2.26, F69 2.30, 10 Nb at 2.78 to 3.44", "Nb52": "F69 2.29, 11 Nb at 2.56 to 3.49", "Nb64": "F71 2.22, 10 Nb at 2.74 to 3.44", "Nb65": "F67 1.89, F68 2.13, F69 2.20, O66 1.98, Nb52 2.56, Nb51 2.92, Nb56 2.99", "F69": "Nb65 2.20, Nb52 2.29, Nb49 2.30"}, "bader_charges_e": {"Nb49": 0.35, "Nb52": 0.18, "Nb64": 0.18, "Nb65": 1.66, "F69": -0.78}, "work_function_eV": 4.63, "dipole_e_Å": 0.06, "other_bonds_since_the_reactants": "Nb60–F69 and Nb61–F69 parted"}, {"state": "the surface after the step", "is": "a minimum", "bonded_neighbours_Å": {"Nb49": "F73 2.21, 10 Nb at 2.71 to 3.35", "Nb52": "F75 2.21, 10 Nb at 2.71 to 3.35", "Nb64": "F73 2.24, F75 2.26, 10 Nb at 2.71 to 3.35"}, "bader_charges_e": {"Nb49": 0.2, "Nb52": 0.2, "Nb64": 0.36}, "work_function_eV": 4.49, "dipole_e_Å": 0.15}, {"state": "the leaving gas", "is": "a molecule of NbOF₃", "lengths_Å": {"Nb65–F69": 1.86}, "bonded_neighbours_Å": {"Nb65": "O66 1.69, F68 1.86, F69 1.86, F67 1.86", "F69": "Nb65 1.86"}, "bader_charges_e": {"Nb65": 2.81, "F69": -0.64}, "homo_lumo_gap_eV": {"r²SCAN+rVV10": 6.22}}]}, "structures": {"about": "Positions in Å of the reacting groups and the atoms that hold them, with the vacuum along +z. The minima and saddles are r²SCAN+rVV10's. The slab is periodic in its plane, so two bonded atoms may be printed a cell apart.", "the path's start": "Nb49 3.77 5.45 12.97; Nb51 5.65 0.08 12.88; Nb52 4.56 2.78 12.65; Nb53 6.67 5.41 13.03; Nb55 8.49 0.10 13.02; Nb56 7.58 2.77 12.95; Nb60 10.38 2.73 12.99; Nb61 1.00 5.35 12.98; Nb64 1.85 2.63 12.98; Nb65 5.44 2.12 14.96; O66 7.02 1.07 14.27; F67 4.09 1.74 16.21; F68 6.83 3.71 14.86; F69 0.47 3.66 14.37", "saddle 1": "Nb49 3.80 5.46 13.01; Nb51 5.64 0.08 12.87; Nb52 4.54 2.76 12.64; Nb53 6.68 5.41 13.03; Nb55 8.48 0.08 13.00; Nb56 7.58 2.75 12.93; Nb60 10.36 2.70 12.90; Nb61 1.02 5.42 12.95; Nb64 1.83 2.70 13.07; Nb65 5.45 2.15 14.94; O66 7.02 1.07 14.25; F67 4.07 1.80 16.18; F68 6.85 3.71 14.84; F69 1.73 4.21 14.58", "saddle 2": "Nb49 3.77 5.49 12.98; Nb51 5.64 0.11 12.89; Nb52 4.57 2.76 12.81; Nb53 6.70 5.40 13.04; Nb55 8.50 0.06 12.99; Nb56 7.57 2.76 12.92; Nb60 10.43 2.69 12.93; Nb61 0.99 5.37 12.90; Nb64 1.76 2.66 12.98; Nb65 5.66 2.11 15.04; O66 7.11 1.00 14.29; F67 4.27 1.90 16.30; F68 6.96 3.73 14.91; F69 2.87 4.00 14.34", "saddle 3": "Nb49 3.76 5.45 12.99; Nb51 5.64 0.08 12.89; Nb52 4.58 2.69 12.74; Nb53 6.71 5.40 13.02; Nb55 8.49 0.08 13.01; Nb56 7.56 2.75 12.95; Nb60 10.42 2.69 12.93; Nb61 0.98 5.39 12.89; Nb64 1.78 2.68 13.00; Nb65 5.56 2.03 15.01; O66 7.09 1.01 14.34; F67 4.18 1.48 16.19; F68 6.75 3.76 14.84; F69 3.68 3.83 14.47", "the path's end": "Nb49 3.79 5.44 13.04; Nb51 5.64 0.10 12.90; Nb52 4.54 2.73 12.73; Nb53 6.74 5.42 13.03; Nb55 8.48 0.09 13.02; Nb56 7.58 2.77 12.94; Nb60 10.42 2.70 12.92; Nb61 1.01 5.38 12.91; Nb64 1.75 2.67 12.95; Nb65 5.52 2.11 15.01; O66 7.05 1.05 14.33; F67 4.26 1.37 16.19; F68 6.90 3.73 14.81; F69 4.30 3.91 14.68"}, "run_times": ["search for an adatom's site with the learned potential PET-MAD and D3(BJ), 2 runs (77 atoms): 545 to 665 s each on 16 vCPUs (AMD EPYC).", "r²SCAN+rVV10 relaxation, with the learned potential PET-MAD choosing the steps, 16 runs (72 to 77 atoms): 179 to 517 s each on 16 vCPUs (AMD EPYC, AMD EPYC 9755, Intel Xeon).", "r²SCAN+rVV10 single point, with a search for lower electronic states, 24 runs (72 to 77 atoms): 882 to 3,346 s each on 16 vCPUs (AMD EPYC, AMD EPYC 9755, Intel Xeon, Intel Xeon Platinum 8259CL, Intel Xeon Platinum 8488C).", "r²SCAN+rVV10 relaxations of a molecule in the DFT code, from several shapes and spins (5 atoms): 282 s on 8 vCPUs (AMD EPYC).", "starts for a second search with the learned potential PET-MAD and D3(BJ), 2 runs (77 atoms): 262 to 326 s each on 8 vCPUs (AMD EPYC, Intel Xeon).", "searches for saddles and their ends with a learned potential, and not DFT, 7 runs (77 atoms): 20 to 50 s each on one shared H100.", "single points on a second search's paths with the learned potential PET-MAD and D3(BJ), 2 runs (77 atoms): 51 to 77 s each on 4 vCPUs (AMD EPYC, Intel Xeon).", "search for the step's paths with the learned potential PET-MAD and D3(BJ), 2 runs (77 atoms): 614 to 903 s each on 16 vCPUs (AMD EPYC).", "r²SCAN+rVV10 search for saddles and their ends in the DFT code, with the learned potential PET-MAD choosing the steps, 2 runs (77 atoms): 4,546 to 4,661 s each on 16 vCPUs (AMD EPYC 9755, Intel Xeon).", "relaxations with the learned potential PET-MAD and D3(BJ) (72 atoms): 464 s on 8 vCPUs (AMD EPYC).", "r²SCAN+rVV10 relaxation of a molecule in the DFT code, with the learned potential PET-MAD choosing the steps, 2 runs (5 atoms): 45 to 49 s each on 8 vCPUs (Intel Xeon).", "r²SCAN+rVV10 single point of a molecule in the DFT code, with a search for lower electronic states, 3 runs (5 atoms): 44 to 91 s each on 8 vCPUs (AMD EPYC).", "rev-vdW-DF2 single point of a molecule in the DFT code, with a search for lower electronic states (5 atoms): 49 s on 8 vCPUs (AMD EPYC).", "RPBE single point of a molecule in the DFT code, with a search for lower electronic states (5 atoms): 24 s on 8 vCPUs (AMD EPYC).", "rev-vdW-DF2 single point, with a search for lower electronic states, 2 runs (77 atoms): 680 to 687 s each on 16 vCPUs (AMD EPYC 9755).", "RPBE single point, with a search for lower electronic states, 2 runs (77 atoms): 694 to 781 s each on 16 vCPUs (AMD EPYC 9755).", "r²SCAN+rVV10 single point, with a search for lower electronic states, 2 runs (77 atoms): 1,937 to 2,278 s each on 32 vCPUs (AMD EPYC 9755).", "rev-vdW-DF2 single points on 3 structures in the DFT code, with a search for lower electronic states (77 atoms): 2,338 s on 16 vCPUs (AMD EPYC 9755).", "RPBE single points on 3 structures in the DFT code, with a search for lower electronic states (77 atoms): 1,530 s on 16 vCPUs (Intel Xeon 6975P-C).", "r²SCAN+rVV10 single points on 3 structures in the DFT code, with a search for lower electronic states (77 atoms): 6,322 s on 32 vCPUs (AMD EPYC 9755).", "r²SCAN+rVV10 force constants by finite differences in the DFT code, 7 runs (72 to 77 atoms): 1,495 to 3,670 s each on 16 vCPUs (AMD EPYC 9755, Intel Xeon, Intel Xeon 6975P-C).", "r²SCAN+rVV10 force constants by finite differences in the DFT code (5 atoms): 192 s on 8 vCPUs (AMD EPYC).", "relaxations with a learned potential, and not DFT (77 atoms): 1 s on one shared H100.", "r²SCAN+rVV10 rough relaxation of a proposed saddle across its mode in the DFT code, with the learned potential PET-MAD choosing the steps, 3 runs (77 atoms): 161 to 211 s each on 16 vCPUs (AMD EPYC 9755, Intel Xeon 6975P-C).", "r²SCAN+rVV10 rough relaxation of a proposed minimum in the DFT code, with the learned potential PET-MAD choosing the steps, 2 runs (77 atoms): 202 to 211 s each on 16 vCPUs (AMD EPYC 9755, Intel Xeon 6975P-C).", "rev-vdW-DF2 single points on 5 structures in the DFT code, with a search for lower electronic states (77 atoms): 3,475 s on 16 vCPUs (AMD EPYC 9755).", "RPBE single points on 5 structures in the DFT code, with a search for lower electronic states (77 atoms): 3,441 s on 16 vCPUs (AMD EPYC 9755).", "r²SCAN+rVV10 single points on 5 structures in the DFT code, with a search for lower electronic states (77 atoms): 11,874 s on 32 vCPUs (AMD EPYC 9755)."]}